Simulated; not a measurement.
{"conductor": "RuAl (CsCl type)", "grain_boundary": "asymmetric 48.9° boundary (1 -4 0)/(-10 -2 7) (Σ51)", "series": ["Asymmetric high-angle grain boundaries in RuAl (CsCl type)", "The asymmetric 48.9° boundary (1 -4 0)/(-10 -2 7) (Σ51) in cubic conductors"], "method_of_the_energies": "Plane-wave PAW DFT in our DFT code, at 0 K, without vibrations or spin–orbit coupling. The periodic cell has 246 atoms, and two boundaries about 15 Å apart, which an inversion makes alike. r²SCAN relaxed its atoms (to 0.015 eV/Å, on a coarser mesh, and without the program's test for saddles) and its third vector. The energies are single points on a mesh of 18 k-points in the whole zone, in a single layer along the normal, with a Gaussian smearing of 0.15 eV extrapolated to none, and with the search for lower electronic states on. Those in PBEsol and RPBE are on r²SCAN's structures, scaled evenly to each method's own bulk volume. The plane waves fade out smoothly around 450 eV in r²SCAN, 450 eV in PBEsol and 450 eV in RPBE. The boundary's energy is the excess over the perfect crystal, on the same k-points in the plane, so that much of their error cancels.", "method_of_the_resistance": "Landauer transmission at zero bias between two semi-infinite perfect crystals, from plane-wave PAW DFT in our DFT code, in r²SCAN, PBEsol and LAK (the meta-GGA of Lebeda, Aschebrock and Kümmel), all on one structure. The junction's potential comes from a slab of 372 atoms, with about 15 Å or more of each crystal, k-points that span 38 Å or more, a Gaussian smearing of 0.1 eV and no search for lower electronic states. Each crystal's potential comes from a bulk run of its own. The plane waves fade out smoothly around 450 eV in r²SCAN, 360 eV in PBEsol and 570 eV in LAK. The conductance per area, G, is averaged over the electrons' energies at 300 K, with the atoms at rest, and is summed over 50 inequivalent k-points in r²SCAN, on a fixed mesh of 12×8. With G₁ and G₂ the perfect crystals' ballistic conductances, the specific resistance is 1/G − (1/G₁ + 1/G₂)/2, a formula that takes the arriving electrons' directions to be randomised. 1 fΩ m² is 10⁻¹⁵ Ω m². The junction is one boundary of the periodic cell, cut midway to the next on each side, and not relaxed again. The program's second, refined self-consistent run was left out.", "structure_found_by": "Learned potentials only proposed the structures. 4 independent searches, and one more from their best, made 14,531 trials on the learned NEP89 and PET-MAD-XS, many with annealing, that varied the grains' slide and the boundary's number of atoms, and exchanged unlike atoms, at the crystal's own composition. The learned PET-MAD ranked the best, and another learned potential annealed the lowest again. r²SCAN relaxed 20 candidates, and this is the lowest that ended soundly, as the relaxation's mesh ranked them. No larger repeat was tried, and the search kept the boundary to a layer about 10 Å thick.", "tests": "These tests began from our usual meshes, which have a single layer of k-points along the normal. We tested one randomly drawn high-angle boundary in each of nine conductors, in r²SCAN. Grains about 1.7 times as thick changed the energy by at most 3%. Outside MoSi2, they changed the resistance by 4% in Cu and by under 2% in the rest. In six, 18 Å of each crystal in place of 11, and a finer sum over k-points, each changed the resistance by under 1%. MoSi2's changed by 7% with a longer slab and by 2% with a finer sum. Searches twice as long, from other seeds, changed the energy by at most 1.9% for eight boundaries in elemental metals and eight in compounds, but two of their resistances by 5 and 9%. For one boundary each in CoAl, RhAl, IrAl, NiSi and NiSi2, 22 Å of each crystal in place of 15 changed the resistance by at most 0.4%, though a crystal's potential had strayed by up to 0.5 eV. On 15 ordered grain boundaries in 11 conductors, 25 Å of each crystal in the slab changed the resistance by at most 0.5%. As a second code, SIESTA with TBtrans repeated 21 of our smaller general boundaries and faults in PBEsol, on the same structures and by the same formula. Of those, 9 had guests, and all were drawn at random. Our DFT code's whole resistance differed from SIESTA's by a median 0.9%, and by at most 19%.", "lab_check": "We found no usable measurement of the resistance of a boundary or fault in such a compound. On elemental metals' clean boundaries this method missed its lab check, as in earlier studies, since real polycrystals resisted up to several times as much. These energies haven't been compared with measurements.", "geometry": {"chosen": "At random, from the boundaries with unlike planes on the two sides that fit a small periodic cell, are turned by over 15° and lie over 10° from a symmetric one, leaving out those near Σ3 to Σ11. It stands for a general boundary, but isn't a draw from a real film's.", "lower grain": {"plane": "(1 -4 0)", "along_x": "[0 0 -1]"}, "upper grain": {"plane": "(-10 -2 7)", "along_x": "[-1 -2 -2]"}, "disorientation_deg": 48.9, "that_smallest_equivalent_rotation's_axis_from_the_boundary's_normal_deg": 46, "sigma": 51, "largest_strain_of_either_grain_in_the_plane_percent": 0.0, "r²SCAN_lattice_constants_A": [2.983, 2.983, 2.983]}, "doubts": ["Some of these results are doubtful; see the notes after them."], "energy_J_m2": {"r²SCAN": 1.8, "PBEsol": 1.81, "RPBE": 1.6}, "resistance": {"r²SCAN": {"specific_resistance_fOhm_m2": 1.73, "conductance_per_fOhm_m2": 0.4017, "perfect_crystal's_ballistic_conductance_per_fOhm_m2": {"lower grain": 1.29, "upper grain": 1.36}, "percent_of_channels_reflected": {"lower grain": 68.8, "upper grain": 70.5}, "percent_that_must_reflect_for_want_of_a_channel_at_the_same_wavevector_of_this_cell": {"lower grain": 3.0, "upper grain": 8.0}, "change_in_the_resistance_on_every_other_k_point_percent": 0.4}, "PBEsol": {"specific_resistance_fOhm_m2": 1.63, "conductance_per_fOhm_m2": 0.4193, "perfect_crystal's_ballistic_conductance_per_fOhm_m2": {"lower grain": 1.3, "upper grain": 1.36}, "percent_of_channels_reflected": {"lower grain": 67.8, "upper grain": 69.2}, "percent_that_must_reflect_for_want_of_a_channel_at_the_same_wavevector_of_this_cell": {"lower grain": 3.0, "upper grain": 7.0}, "change_in_the_resistance_on_every_other_k_point_percent": 0.3}, "LAK": {"specific_resistance_fOhm_m2": 1.86, "conductance_per_fOhm_m2": 0.3819, "perfect_crystal's_ballistic_conductance_per_fOhm_m2": {"lower grain": 1.28, "upper grain": 1.36}, "percent_of_channels_reflected": {"lower grain": 70.2, "upper grain": 71.9}, "percent_that_must_reflect_for_want_of_a_channel_at_the_same_wavevector_of_this_cell": {"lower grain": 2.0, "upper grain": 8.0}, "change_in_the_resistance_on_every_other_k_point_percent": 0.6}}, "its_range_across_methods_as_percent_of_their_mean": 13.0, "resistivity_that_one_such_boundary_across_a_line_every_10_nm_would_add_uOhm_cm": {"r²SCAN": 17.3, "PBEsol": 16.3, "LAK": 18.6}, "resistance_over_that_of_a_wall_that_scatters_every_electron_at_random": {"r²SCAN": 2.3, "PBEsol": 2.2, "LAK": 2.5}, "copper_by_the_same_methods": {"of": "the same boundary", "specific_resistance_fOhm_m2": {"r²SCAN": 0.196, "PBEsol": 0.195, "LAK": 0.204}, "this_one's_over_that": {"r²SCAN": 8.8, "PBEsol": 8.4, "LAK": 9.1}}, "another_form_of_this_boundary": {"about": "In r²SCAN, the next form, as the relaxation's mesh ranked them.", "energy_J_m2": 1.8, "specific_resistance_fOhm_m2": 1.79}, "the_boundary": {"about": "In r²SCAN, against the perfect crystal with as many atoms. An atom is disturbed if its dozen or so nearest neighbours lie, as a root mean square, over 0.26 Å from their places on either side, where one of the wrong element counts as missing.", "repeat's_area_A2": 110.1, "excess_volume_A3_per_A2": 0.34, "disturbed_atoms_per_nm2": 44.5, "thickness_of_their_layer_A": 7.1, "change_in_pairs_within_2.78_A_per_nm2": {"Al–Al": 10.9, "Al–Ru": -38.2, "Ru–Ru": 12.7}, "shortest_distances_A": {"Al–Al": {"here": 2.57, "in_the_bulk": 2.98}, "Al–Ru": {"here": 2.29, "in_the_bulk": 2.58}, "Ru–Ru": {"here": 2.46, "in_the_bulk": 2.98}}, "roomiest_hole's_distance_to_its_atoms_A": {"here": 2.16, "in_the_bulk": 1.67}}, "structure": {"repeat_in_the_plane_A": [[8.9491, 0.0, 0.0], [0.0, 12.2994, 0.0]], "lower_crystal": {"fills_the_heights_below_A": -0.181, "vectors_A": [[-2.983, 0.0, 0.0], [0.0, -12.2994, 0.0], [0.0, 2.894, 0.7235]], "atoms_A": [["Ru", 5.966, -1.809, 1.085], ["Al", 4.475, 0.0, 0.0]]}, "atoms_between_A": [["Al", 1.483, -0.011, -0.013], ["Al", 4.475, 0.0, 0.0], ["Al", 7.466, 0.011, 0.013], ["Ru", -0.006, 7.593, 0.354], ["Ru", 2.986, 7.6, 0.358], ["Ru", 5.97, 7.597, 0.358], ["Al", 4.465, 2.88, 0.709], ["Al", 1.486, 2.888, 0.712], ["Al", 7.47, 2.886, 0.716], ["Ru", 2.983, 10.502, 1.095], ["Ru", -0.007, 10.497, 1.102], ["Ru", 5.974, 10.508, 1.107], ["Al", 4.471, 5.787, 1.444], ["Al", 7.463, 5.783, 1.449], ["Al", 1.492, 5.795, 1.451], ["Ru", 2.969, 1.073, 1.802], ["Ru", 0.017, 1.078, 1.813], ["Ru", 5.963, 1.086, 1.82], ["Al", 1.487, 8.679, 2.149], ["Al", 4.482, 8.686, 2.159], ["Al", 7.463, 8.676, 2.166], ["Ru", 5.962, 3.964, 2.507], ["Ru", 2.973, 3.974, 2.514], ["Ru", 0.006, 3.981, 2.54], ["Al", 1.477, 11.574, 2.913], ["Al", 4.473, 11.596, 2.922], ["Al", 7.48, 11.603, 2.938], ["Ru", 5.962, 6.872, 3.228], ["Ru", 2.985, 6.883, 3.256], ["Ru", 0.016, 6.873, 3.263], ["Al", 7.523, 2.146, 3.59], ["Al", 4.412, 2.16, 3.606], ["Al", 1.476, 2.196, 3.631], ["Ru", 2.976, 9.742, 3.962], ["Ru", 5.982, 9.767, 3.967], ["Ru", 0.007, 9.748, 3.991], ["Al", 4.438, 5.045, 4.296], ["Al", 7.451, 5.078, 4.308], ["Al", 1.531, 5.06, 4.337], ["Ru", 2.932, 0.388, 4.721], ["Ru", 5.978, 0.407, 4.763], ["Ru", 0.042, 0.408, 4.789], ["Al", 7.458, 7.958, 5.037], ["Al", 4.511, 7.978, 5.05], ["Al", 1.496, 7.988, 5.088], ["Ru", 6.009, 3.213, 5.31], ["Ru", 2.915, 3.272, 5.481], ["Ru", 8.925, 3.273, 5.524], ["Al", 4.439, 10.816, 5.664], ["Al", 7.497, 10.862, 5.716], ["Al", 1.485, 10.795, 5.754], ["Ru", 5.91, 6.153, 6.078], ["Ru", 0.076, 6.146, 6.093], ["Ru", 2.975, 6.225, 6.269], ["Al", 4.459, 1.544, 6.457], ["Al", 7.492, 1.485, 6.642], ["Al", 1.408, 1.565, 6.784], ["Ru", 3.106, 8.984, 6.9], ["Ru", 6.042, 9.121, 6.957], ["Al", 4.597, 4.282, 6.964], ["Ru", 8.93, 9.042, 6.983], ["Al", 7.373, 4.327, 7.168], ["Ru", 2.999, 12.008, 7.407], ["Al", 1.282, 4.341, 7.427], ["Ru", 5.915, 11.851, 7.443], ["Ru", 8.875, 11.844, 7.646], ["Al", 7.455, 7.027, 7.651], ["Ru", 1.367, 7.267, 8.139], ["Al", 1.814, 10.249, 8.468], ["Ru", 3.231, 2.897, 8.483], ["Al", 4.733, 7.652, 8.507], ["Al", 3.148, 5.543, 8.721], ["Ru", 8.742, 2.533, 8.764], ["Ru", 4.505, 10.195, 8.919], ["Ru", 5.647, 5.358, 9.0], ["Al", 4.354, 0.66, 9.063], ["Al", 7.179, 10.284, 9.074], ["Al", 5.904, 2.914, 9.247], ["Ru", 6.901, 0.659, 9.406], ["Al", 8.016, 5.084, 9.804], ["Ru", 7.391, 7.771, 9.819], ["Al", 0.212, 12.187, 10.056], ["Ru", 0.367, 9.592, 10.151], ["Ru", 1.465, 4.601, 10.202], ["Ru", 2.588, 11.801, 10.473], ["Al", 1.989, 2.08, 10.487], ["Al", 0.941, 7.111, 10.493], ["Ru", 3.489, 6.829, 10.749], ["Al", 2.833, 9.284, 10.792], ["Al", 3.993, 4.272, 10.923], ["Ru", 5.384, 9.067, 10.943], ["Ru", 4.511, 1.798, 11.111], ["Al", 5.025, 11.596, 11.277], ["Al", 5.939, 6.424, 11.423], ["Ru", 6.498, 3.904, 11.506], ["Ru", 7.448, 11.172, 11.704], ["Al", 6.914, 1.395, 11.851], ["Al", 7.934, 8.653, 12.08], ["Ru", 8.408, 6.075, 12.092], ["Al", 0.022, 3.582, 12.17], ["Ru", 0.473, 1.045, 12.198], ["Al", 0.994, 10.802, 12.384], ["Ru", 1.487, 8.264, 12.598], ["Al", 1.99, 5.712, 12.607], ["Ru", 2.477, 3.206, 12.721], ["Al", 2.965, 0.668, 12.846], ["Ru", 3.492, 10.434, 12.975], ["Al", 3.988, 7.917, 13.089], ["Ru", 4.469, 5.381, 13.206], ["Al", 4.982, 2.868, 13.4], ["Al", 5.963, 10.065, 13.54], ["Ru", 5.439, 0.303, 13.547], ["Ru", 6.425, 7.539, 13.718], ["Al", 6.923, 4.985, 13.852], ["Ru", 7.478, 2.499, 13.993], ["Al", 7.941, 12.24, 14.043], ["Ru", 8.444, 9.744, 14.228], ["Al", 8.922, 7.192, 14.362], ["Ru", 0.503, 4.668, 14.467], ["Al", 0.995, 2.113, 14.527], ["Ru", 1.483, 11.901, 14.65], ["Al", 2.002, 9.393, 14.837], ["Ru", 2.467, 6.828, 14.932], ["Al", 3.007, 4.31, 15.02], ["Ru", 3.469, 1.765, 15.17]], "upper_crystal": {"fills_the_heights_above_A": 15.23, "vectors_A": [[8.9491, 0.0, 0.0], [0.0, 12.2994, 0.0], [0.9943, -5.0645, 0.2412]], "atoms_A": [["Ru", 3.469, 1.765, 15.17], ["Al", 0.983, 2.127, 14.567]]}}, "notes_on_the_results": {"doubts": ["Moments lower the cell by 0.02 eV in r²SCAN (with up to 0.5 μB). Not every method gains by them, so they may be a functional's error. The energy takes that state, unrelaxed, but the structure and the resistance are those of the higher state without spin."]}, "run_times": ["r²SCAN relaxation of the bulk, in our DFT code (2 atoms): 8 s on 16 vCPUs (AMD EPYC).", "search for the boundary's low forms, on the learned potentials NEP89, PET-MAD-XS and PET-MAD, 5 runs: 6,242 to 6,286 s each on 32 vCPUs (AMD EPYC, Intel Xeon).", "anneals by molecular dynamics, and relaxations with a learned potential, and not DFT, 3 runs (242 to 254 atoms): 362 to 369 s each on one shared H100.", "r²SCAN relaxation of a form of the boundary, in our DFT code, 20 runs (242 to 272 atoms): 12 to 17 s each on one H100.", "r²SCAN single points of the grains' perfect crystals, in our DFT code, 2 runs (2 atoms): 7 to 13 s each on one H100.", "r²SCAN single point of the bicrystal, in our DFT code, 2 runs (242 to 246 atoms): 158 to 175 s each on one H100.", "PBEsol relaxation of the bulk, in our DFT code (2 atoms): 6 s on 16 vCPUs (AMD EPYC).", "PBEsol single point of the bicrystal, in our DFT code (246 atoms): 52 s on one H100.", "PBEsol single points of the grains' perfect crystals, in our DFT code (2 atoms): 12 s on one H100.", "RPBE relaxation of the bulk, in our DFT code (2 atoms): 6 s on 16 vCPUs (AMD EPYC).", "RPBE single point of the bicrystal, in our DFT code (246 atoms): 55 s on one H100.", "RPBE single points of the grains' perfect crystals, in our DFT code (2 atoms): 12 s on one H100.", "r²SCAN transmission in our DFT code, 2 runs (370 to 372 atoms): 226 to 228 s each on one H100.", "PBEsol transmission in our DFT code (372 atoms): 196 s on one H100.", "LAK transmission in our DFT code (372 atoms): 321 s on one H100."]}